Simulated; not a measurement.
{"formula": "LaY2NpO8", "space_group": "P2/m", "property": "orbital make-up of the electronic states", "method": {"name": "r²SCAN, with Löwdin's projections of the states", "program": "our DFT code", "known_error": "In our tests on 61 crystals, our DFT code and VASP agreed within 0.05 eV on a centre and 1 point on a share nine times in ten, but another choice of orbitals often changes a share by 10 to 60% of itself, and typically moves a centre by 0.1 eV, or by 0.3 for an early metal's d and 0.7 for a metal's p."}, "notes": ["Our DFT code projects the states on free atoms' orbitals, made orthogonal by Löwdin's method, and our own script averages over energy, so counts and shares are approximate.", "A shell's centre is the mean energy of the middle 80% of its filled states, over all its element's atoms, and its marks are the means around their 10% and 90% points. Its count includes its share of the bonds, so a formally empty shell has one too.", "What a shell has below the lowest energy that is counted, as in the 2s bands of N, O and F, is left out, so its count can be short.", "Energies are from the valence-band top, and states are counted down to −12 eV. A shell may have gaps between its marks, so its centre is a mean and needn't be a level. Weight in a distant band can pull a mark far out, and the centre too.", "In reality the 5f states of Np are much changed by spin–orbit coupling and by correlation, which are left out, so their figures are only a rough guide.", "The shares of the highest filled and the lowest empty state are means over any states that are degenerate with them. Those within 0.3 eV can differ, since a flatter band nearby can outweigh that state.", "The rest of the states lies in shells that aren't named, such as most elements' outer s, or in no orbital, as between the atoms. Most metals' empty p shells aren't projected on, so their neighbours' counts and shares take in part of that weight.", "The d shells of La, Y and Np are wide enough to take in part of the neighbours' states, so their weight in the filled states can be too high.", "The f shell of La is empty in the free atom, so its count is mixed in from other states, and its weight in the filled states depends much on the projection.", "The remaining notes are on the crystal's structure and ground state.", "The ground state's two gaps alone don't show whether spin–orbit coupling has inverted the bands.", "Where empty 5f levels set the gap, that in r²SCAN can be far narrower than a hybrid functional's, and we haven't tested it against measurement."], "structure": {"cell": {"a": 3.926, "b": 7.501, "c": 5.4, "beta": 93.85}, "sites": [["La", "1a", 0, 0, 0], ["Y", "2l", 0.5, 0.245, 0.5], ["Np", "1b", 0, 0.5, 0], ["O", "2m", 0.4911, 0, 0.7372], ["O", "2n", 0.4562, 0.5, 0.2244], ["O", "4o", 0.0265, 0.2868, 0.7597]], "relaxed_in": "r²SCAN", "starting_structure": "a calculated one from the Alexandria database"}, "values": {"filled_shells": {"La 5d": {"electrons_per_atom": 1.1, "centre_eV": -2.71, "lower_mark_eV": -4.4, "upper_mark_eV": -1.1}, "La 4f": {"electrons_per_atom": 0.3, "centre_eV": -1.46, "lower_mark_eV": -3.2, "upper_mark_eV": -0.3}, "Y 4d": {"electrons_per_atom": 1.1, "centre_eV": -2.96, "lower_mark_eV": -4.7, "upper_mark_eV": -1.3}, "Np 6d": {"electrons_per_atom": 1.5, "centre_eV": -4.48, "lower_mark_eV": -5.2, "upper_mark_eV": -2.9}, "Np 5f": {"electrons_per_atom": 3.5, "centre_eV": -2.74, "lower_mark_eV": -4.2, "upper_mark_eV": -1.4}, "O 2p": {"electrons_per_atom": 4.7, "centre_eV": -2.58, "lower_mark_eV": -4.6, "upper_mark_eV": -0.9}}, "shares_within_0.3_eV_of_the_valence_band_top_percent": {"O 2p": 89, "Y 4d": 3, "La 4f": 3, "La 5d": 2, "Np 5f": 1, "the rest": 3}, "shares_within_0.3_eV_of_the_conduction_band_bottom_percent": {"Np 5f": 91, "O 2p": 7, "the rest": 1}, "shares_of_the_highest_filled_state_percent": {"O 2p": 92, "La 4f": 4, "Y 4d": 2, "the rest": 2}, "shares_of_the_lowest_empty_state_percent": {"Np 5f": 97, "O 2p": 2, "the rest": 1}}, "ground_state": {"method": "r²SCAN", "program": "our DFT code", "energy_above_hull_meV_per_atom": 64, "magnetic_order": "none"}, "run_times": {"this_property": ["Our DFT code, r²SCAN single point with density of states (12 atoms, 192 k-points, 1,232-point k-mesh for the density of states): 49 s on 16 vCPUs (Intel Xeon)."]}}